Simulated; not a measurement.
{"formula": "C13H12O2", "space_group": "P-1", "property": "electric field gradients and quadrupole couplings", "method": {"name": "r²SCAN+rVV10", "program": "dft", "known_error": "In our tests on 74 crystals, 83 quadrupole couplings of various elements lay typically 10% from the measured ones, and within 25% four times in five, though small ones can be far off."}, "notes": ["The gradients are for atoms at rest. Vzz is the tensor's principal value of largest size. A coupling is the size of eQVzz/h, for the isotope's tabulated quadrupole moment Q (Stone, IAEA, INDC(NDS)-0833, 2021). A site's number counts its element's sites in the structure's order.", "Our tests had no ²H. Where water or a CH₃, NH₃ or NH₄ group turns, a measured coupling is an average, and can be far smaller."], "caution": "Some of these results are doubtful; see the notes after them.", "values": {"sites": {"C1": {"Vzz_1e21_V_per_m2": 2.67, "asymmetry": 0.25}, "C2": {"Vzz_1e21_V_per_m2": 3.02, "asymmetry": 0.48}, "C3": {"Vzz_1e21_V_per_m2": 3.19, "asymmetry": 0.09}, "C4": {"Vzz_1e21_V_per_m2": 3.37, "asymmetry": 0.25}, "C5": {"Vzz_1e21_V_per_m2": 1.83, "asymmetry": 0.57}, "C6": {"Vzz_1e21_V_per_m2": 4.52, "asymmetry": 0.3}, "C7": {"Vzz_1e21_V_per_m2": 2.97, "asymmetry": 0.05}, "C8": {"Vzz_1e21_V_per_m2": 4.26, "asymmetry": 0.2}, "C9": {"Vzz_1e21_V_per_m2": 2.5, "asymmetry": 0.4}, "C10": {"Vzz_1e21_V_per_m2": 2.82, "asymmetry": 0.04}, "C11": {"Vzz_1e21_V_per_m2": 3.37, "asymmetry": 0.06}, "C12": {"Vzz_1e21_V_per_m2": 4.52, "asymmetry": 0.19}, "C13": {"Vzz_1e21_V_per_m2": 0.61, "asymmetry": 0.6}, "H1": {"Vzz_1e21_V_per_m2": 2.63, "asymmetry": 0.06, "isotope": "2H", "quadrupole_coupling_size_MHz": 0.182, "highest_NQR_line_MHz": 0.139}, "H2": {"Vzz_1e21_V_per_m2": 2.88, "asymmetry": 0.05, "isotope": "2H", "quadrupole_coupling_size_MHz": 0.199, "highest_NQR_line_MHz": 0.152}, "H3": {"Vzz_1e21_V_per_m2": 2.8, "asymmetry": 0.07, "isotope": "2H", "quadrupole_coupling_size_MHz": 0.194, "highest_NQR_line_MHz": 0.149}, "H4": {"Vzz_1e21_V_per_m2": 3.48, "asymmetry": 0.17, "isotope": "2H", "quadrupole_coupling_size_MHz": 0.24, "highest_NQR_line_MHz": 0.191}, "H5": {"Vzz_1e21_V_per_m2": 2.87, "asymmetry": 0.07, "isotope": "2H", "quadrupole_coupling_size_MHz": 0.198, "highest_NQR_line_MHz": 0.152}, "H6": {"Vzz_1e21_V_per_m2": 2.78, "asymmetry": 0.04, "isotope": "2H", "quadrupole_coupling_size_MHz": 0.192, "highest_NQR_line_MHz": 0.146}, "H7": {"Vzz_1e21_V_per_m2": 2.74, "asymmetry": 0.04, "isotope": "2H", "quadrupole_coupling_size_MHz": 0.189, "highest_NQR_line_MHz": 0.144}, "H8": {"Vzz_1e21_V_per_m2": 2.88, "asymmetry": 0.06, "isotope": "2H", "quadrupole_coupling_size_MHz": 0.199, "highest_NQR_line_MHz": 0.152}, "H9": {"Vzz_1e21_V_per_m2": 2.65, "asymmetry": 0.03, "isotope": "2H", "quadrupole_coupling_size_MHz": 0.183, "highest_NQR_line_MHz": 0.139}, "H10": {"Vzz_1e21_V_per_m2": 2.89, "asymmetry": 0.06, "isotope": "2H", "quadrupole_coupling_size_MHz": 0.2, "highest_NQR_line_MHz": 0.153}, "H11": {"Vzz_1e21_V_per_m2": 2.69, "asymmetry": 0.05, "isotope": "2H", "quadrupole_coupling_size_MHz": 0.186, "highest_NQR_line_MHz": 0.142}, "H12": {"Vzz_1e21_V_per_m2": 2.71, "asymmetry": 0.01, "isotope": "2H", "quadrupole_coupling_size_MHz": 0.188, "highest_NQR_line_MHz": 0.141}, "O1": {"Vzz_1e21_V_per_m2": -16.8, "asymmetry": 0.97, "Vzz_axis": "at 89° to the line to its nearest atom, an H", "isotope": "17O", "quadrupole_coupling_size_MHz": 10.4, "highest_NQR_line_MHz": 2.77}, "O2": {"Vzz_1e21_V_per_m2": -15.5, "asymmetry": 0.11, "Vzz_axis": "at 88° to its shortest bond (to C)", "isotope": "17O", "quadrupole_coupling_size_MHz": 9.6, "highest_NQR_line_MHz": 2.87}}}, "structure": {"cell": {"a": 7.622, "b": 7.935, "c": 8.75, "alpha": 73.18, "beta": 72.38, "gamma": 82.09}, "sites": [["C", "2i", 0.0059, 0.2005, 0.1257], ["C", "2i", 0.0365, 0.3369, 0.8356], ["C", "2i", 0.0487, 0.1573, 0.2766], ["C", "2i", 0.1196, 0.3017, 0.98], ["C", "2i", 0.1328, 0.7711, 0.0876], ["C", "2i", 0.1493, 0.8539, 0.9123], ["C", "2i", 0.212, 0.2136, 0.2793], ["C", "2i", 0.2538, 0.7978, 0.1629], ["C", "2i", 0.2573, 0.719, 0.3305], ["C", "2i", 0.2851, 0.3537, 0.9819], ["C", "2i", 0.3303, 0.3082, 0.1323], ["C", "2i", 0.3859, 0.7622, 0.3883], ["C", "2i", 0.4069, 0.6882, 0.5575], ["H", "2i", 0.0031, 0.5224, 0.2024], ["H", "2i", 0.0438, 0.9195, 0.6121], ["H", "2i", 0.1566, 0.6233, 0.4106], ["H", "2i", 0.1993, 0.1732, 0.7213], ["H", "2i", 0.2493, 0.1833, 0.3949], ["H", "2i", 0.3078, 0.5884, 0.6318], ["H", "2i", 0.3603, 0.8896, 0.0864], ["H", "2i", 0.3789, 0.4257, 0.8687], ["H", "2i", 0.3902, 0.7933, 0.6199], ["H", "2i", 0.4602, 0.3462, 0.1355], ["H", "2i", 0.4823, 0.8598, 0.3035], ["H", "2i", 0.4531, 0.3708, 0.4494], ["O", "2i", 0.1589, 0.2979, 0.6902], ["O", "2i", 0.2693, 0.954, 0.8137]], "relaxed_in": "r²SCAN+rVV10", "starting_structure": "a measured one from the Crystallography Open Database"}, "ground_state": {"method": "r²SCAN+rVV10", "program": "dft", "energy_above_hull_meV_per_atom": 197, "magnetic_order": "none"}, "notes_on_the_results": {"notes": ["By Löwdin's projections, O1's p orbital along the axis of Vzz holds 1.91 electrons, and the two across it 1.49 each on average; O2's p orbital along the axis of Vzz holds 1.85 electrons, and the two across it 1.47 each on average. These counts move charge from anions to cations, so they compare only between sites with like neighbours, and to about 0.03 electron. In our tests such counts followed large changes of a gradient, but not always those of about 10%.", "Where the asymmetry is near 1, Vzz's sign and axis say little.", "The remaining notes are on the crystal's structure and ground state.", "Its volume ends 9% smaller than in the measured structure from which it began. The calculation leaves out thermal and zero-point expansion.", "In our tests on crystals of molecules, so narrow a gap in r²SCAN+rVV10 was typically 25 to 40% narrower than HSE06's, which may itself be too narrow."]}, "run_times": {"this_property": ["r²SCAN+rVV10 single point with electric field gradients (54 atoms, 96 k-points): 20 s on 16 vCPUs (Intel Xeon).", "r²SCAN+rVV10 single point (54 atoms, 96 k-points): 40 s on 16 vCPUs (Intel Xeon).", "Together these used 16 vCPU-minutes."]}}